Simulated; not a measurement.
{"formula": "AgPdO(AsO4)", "space_group": "C2/c", "property": "Bader charges", "method": {"name": "r²SCAN, with Bader's analysis of the density", "program": "our DFT code", "known_error": "In our tests on over 100 crystals, our DFT code's and VASP's mean charges of an element differed by 0.01 e in the median, and by about 0.3 e at most, in perchlorates, where our DFT code's match a calculation with all the electrons."}, "notes": ["Sites are numbered by element in the order of the structure's list, and are given only where an element's atoms differ by 0.05 e or more.", "A Bader charge is not an oxidation state: in a salt it's usually smaller, and in an alloy it also counts how the atoms share the space.", "Our own script averages the atoms' charges, and gives any maximum of the density on a bond between two like atoms of a non-metal or metalloid to those atoms.", "Electrons between the atoms, as in an electride, count as an atom's unless the density has a maximum there.", "The remaining notes are on the crystal's structure and ground state.", "r²SCAN puts Cu's and Ag's filled d levels too high, so such a compound's gap is typically 0.8 to 1.5 eV too narrow, and can close."], "structure": {"cell": {"a": 6.736, "b": 8.865, "c": 7.257, "beta": 114.92}, "sites": [["Ag", "4e", 0, 0.332, 0.25], ["Pd", "4a", 0, 0, 0], ["As", "4e", 0, 0.6883, 0.25], ["O", "4e", 0, 0.0897, 0.25], ["O", "8f", 0.1193, 0.2027, 0.6297], ["O", "8f", 0.1852, 0.43, 0.9244]], "relaxed_in": "r²SCAN", "starting_structure": "a calculated one from the Alexandria database"}, "values": {"mean_charges_e": {"Ag": 0.86, "Pd": 1.53, "As": 2.75, "O": -1.03}, "charges_of_unlike_sites_e": {"O1": -0.85, "O2": -1.06, "O3": -1.09}, "mean_basin_volumes_Å3": {"Ag": 16.8, "Pd": 11.2, "As": 8.0, "O": 12.5}}, "ground_state": {"method": "r²SCAN", "program": "our DFT code", "energy_above_hull_meV_per_atom": 58, "magnetic_order": "none"}, "run_times": {"this_property": ["Our DFT code, r²SCAN single point with Bader charges (16 atoms, 504 k-points): 18 s on 16 vCPUs (AMD EPYC)."]}}